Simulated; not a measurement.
{"material": "amorphous SiO₂/largely crystalline HfO₂ with an oxide layer of 75% Sr and 25% Mo", "family": "dipole layers between amorphous silica and largely crystalline hafnia", "design": {"dopant": "Sr", "codopant": "Mo", "share": 25}, "added_cations_1e14_per_cm2": {"Mo": 1.81, "Sr": 5.44}, "method": "Learned potentials made this structure. NEP89 quenched the two films, and PET-MAD relaxed them, and then, with every mass set to 25 u, melted the middle of the stack at 5000 K, held it at 3200 K for 4.5 ps, cooled it to 1400 K in 9 ps and then to 100 K, and relaxed it. r²SCAN at 500 eV (PAW, Γ point, dipole correction) then relaxed it for up to 12 steps, towards 0.12 eV/Å. Atoms tagged 0 stayed where the potentials put them, and those tagged 2 moved as one body. The undoped stacks' and crystalline oxides' values were calculated beforehand in the DFT code, with the same PAW files. A threshold shift is the vacuum step of a blank, which is the same stack with a layer of HfO₂, less this stack's.", "check_against_measurements": "This method missed its check: for six elements, differences between mean shifts were 0.32 V off, where 0.25 was allowed and predicting no change gives 0.44. That supports a large change's direction, and not its size. The other quantities are unchecked. No measured shift was compared for Mo. Measured with Sr alone, in other stacks: the most negative of five caps of unknown dose (Kirsch et al., Applied Physics Letters, 2008), whose shifts were 0.25 to 0.6 V in size (Sivasubramani et al., VLSI Symposium 2007).", "limits": "There is no silicon channel, gate metal or fixed charge, and the layer was put at the interface by hand. The potentials have no explicit long-range electrostatics. PET-MAD's energies favour large dipoles more than r²SCAN's do, so it probably exaggerates differences between layers. The slab's free faces can set its gap. The melt's height is fixed by an assumed volume for each oxide, which the added thickness mostly repeats.", "note": "This is one small glass. Its step scatters from glass to glass by 0.6 to 1.2 V, depending on the layer, so only the mean of many is a prediction. A state's shares are as the DFT code divides it among the atoms, and another division would give other shares.", "zero_of_the_shifts": "The blank only adds HfO₂ to HfO₂, which should shift nothing, yet its vacuum step lies 0.26 ± 0.05 V from that of the stack with no layer, for an unknown cause. So the zero of these shifts is unsure by about that much, and those from the blank were mostly more negative than the measured ones.", "threshold_shift_of_all_cells_V": {"mean": -0.851, "standard_error": 0.081, "cells": 127, "mean_from_the_stack_with_no_layer": -0.588}, "r2SCAN": {"vacuum_step_hafnia_less_silica_eV": -0.136, "slab_gap_eV": 2.79, "highest_filled_state_shares": {"Si": 0.0, "O": 0.95, "Hf": 0.05, "Sr": 0.01, "Mo": 0.0}, "lowest_empty_state_shares": {"Si": 0.01, "O": 0.41, "Hf": 0.02, "Sr": 0.01, "Mo": 0.56}, "threshold_shift_V": -1.885, "largest_force_left_eV_per_angstrom": 0.112, "dopants": {"Mo": {"effective_coordination_number": 3.84, "oxygen_bond_angstrom": 1.772, "share_of_its_oxygens_on_Si": 0.12, "share_of_its_oxygens_on_Hf": 0.38}, "Sr": {"effective_coordination_number": 5.11, "oxygen_bond_angstrom": 2.535, "share_of_its_oxygens_on_Si": 0.44, "share_of_its_oxygens_on_Hf": 0.44}}, "Si_O_Si_bridges": 42, "oxygens_on_one_Si": 12, "O_O_bonds": 0}, "structure_from_the_learned_potentials": {"cell_angstrom": [10.5, 10.5, 30.0], "elements": "Si O O Si O O Si O O O O O O O O O O O Si Si O Si O O O O Si Si O O Si O O Si Si O Si O Si Si O O O O Si Si O O O O O O O Si Si O O O Si Si Si O O Si O O O Si O O O Si O Hf Hf O Hf O O O Hf O O Hf O O O O O O Hf Hf Hf O O O O Hf O Hf Hf O O Hf Hf O O Hf O Hf Hf O Hf O Hf O Hf O O O O O Hf O O Hf O O O Hf O O O O O O O O O O O Hf O Hf O O O O Sr Mo O O Sr O O O Mo O Sr Sr Sr O O Sr", "tags": "11011001011100100110111101100100010001010000011110010010001101101000101011122212211221222112121122221112122112222112111122112212112121122122111211111111111111111111", "positions_angstrom": [[2.83, 9.339, 11.248], [3.406, 6.635, 10.056], [6.627, 9.704, 5.637], [3.873, 9.397, 15.893], [7.972, 6.135, 12.444], [6.718, 4.893, 7.831], [4.509, 2.993, 8.544], [5.891, 2.894, 9.369], [7.6, 8.615, 7.929], [5.086, 9.566, 14.856], [5.395, 6.144, 11.757], [6.946, 9.621, 10.533], [5.556, 5.339, 5.494], [1.045, 4.351, 6.154], [3.892, 9.744, 10.099], [8.348, 3.036, 8.494], [1.243, 9.675, 5.768], [7.361, 4.593, 10.526], [1.714, 4.468, 12.443], [0.204, 8.68, 6.544], [3.431, 8.086, 12.095], [9.606, 1.237, 11.257], [2.813, 0.17, 12.249], [9.267, 8.302, 10.155], [4.457, 6.346, 7.613], [0.378, 0.979, 12.334], [3.843, 6.557, 11.615], [7.862, 9.688, 6.714], [9.864, 2.401, 6.457], [1.36, 4.47, 10.821], [4.021, 10.445, 8.654], [7.293, 3.114, 6.046], [2.915, 6.08, 5.52], [0.903, 3.123, 10.066], [3.371, 5.82, 8.676], [4.822, 3.277, 6.964], [7.117, 3.914, 9.074], [9.948, 0.273, 9.986], [1.555, 5.878, 6.41], [6.957, 6.06, 11.216], [3.652, 4.265, 9.093], [3.831, 10.454, 5.533], [1.917, 5.953, 7.991], [3.85, 1.557, 8.743], [6.113, 4.17, 6.492], [1.908, 1.503, 12.007], [7.049, 7.041, 9.948], [10.174, 2.458, 18.742], [8.281, 1.35, 12.092], [1.891, 1.73, 6.386], [5.171, 9.845, 7.672], [1.918, 1.903, 10.458], [8.015, 0.734, 7.202], [0.844, 2.901, 6.891], [9.065, 3.089, 19.808], [9.223, 9.119, 6.036], [2.683, 10.059, 7.818], [0.941, 3.118, 8.504], [10.494, 9.262, 9.694], [7.621, 8.532, 9.62], [2.395, 0.167, 6.331], [2.973, 5.511, 12.508], [2.575, 0.309, 20.654], [8.362, 2.306, 7.023], [1.307, 8.998, 10.694], [4.749, 7.971, 5.614], [0.517, 7.113, 6.153], [4.431, 6.442, 5.999], [0.432, 4.942, 13.262], [0.293, 8.938, 8.151], [9.957, 2.774, 10.746], [5.069, 9.499, 6.073], [5.446, 9.366, 18.782], [6.349, 2.239, 20.395], [9.046, 7.312, 19.101], [3.774, 9.099, 22.687], [4.891, 7.35, 22.976], [6.256, 0.347, 24.448], [0.076, 8.896, 18.799], [3.772, 5.604, 22.687], [4.889, 0.349, 22.973], [9.436, 2.437, 15.127], [8.071, 9.354, 19.152], [7.554, 9.093, 24.076], [3.774, 2.101, 22.685], [7.684, 3.978, 19.837], [9.024, 5.596, 22.688], [6.3, 2.093, 22.49], [8.699, 0.343, 24.498], [7.792, 1.175, 17.351], [6.333, 5.831, 20.131], [2.306, 9.097, 24.08], [1.087, 5.52, 20.306], [3.45, 3.851, 24.5], [1.612, 6.993, 16.966], [4.011, 3.606, 16.965], [8.698, 3.842, 24.497], [4.888, 3.852, 22.973], [8.703, 7.345, 24.504], [7.551, 2.092, 24.074], [4.004, 0.223, 19.116], [1.658, 2.394, 16.052], [9.181, 7.547, 17.027], [2.303, 2.1, 24.076], [3.17, 7.082, 18.224], [1.007, 3.85, 24.449], [9.025, 9.093, 22.687], [1.378, 8.98, 20.334], [7.17, 6.614, 18.492], [10.143, 7.345, 22.979], [10.139, 3.844, 22.974], [1.054, 9.088, 22.496], [7.554, 5.594, 24.076], [0.009, 0.333, 20.567], [6.485, 8.92, 20.406], [3.455, 7.352, 24.506], [1.381, 1.957, 20.314], [5.096, 2.105, 18.911], [4.238, 8.04, 16.754], [5.424, 0.365, 20.838], [6.302, 9.091, 22.492], [6.262, 7.345, 24.45], [0.351, 8.495, 16.488], [10.178, 3.663, 20.876], [6.257, 3.848, 24.448], [2.303, 5.6, 24.079], [2.334, 3.752, 20.642], [1.05, 2.093, 22.492], [5.183, 3.915, 20.784], [9.412, 0.26, 18.677], [6.301, 5.595, 22.491], [2.597, 1.978, 18.673], [1.051, 5.594, 22.494], [10.072, 5.544, 18.974], [2.759, 9.095, 18.788], [3.449, 0.351, 24.498], [9.023, 2.092, 22.684], [7.732, 7.276, 20.759], [1.012, 7.344, 24.455], [1.008, 0.349, 24.449], [8.254, 1.63, 20.05], [3.764, 3.835, 19.12], [5.172, 7.403, 20.838], [10.139, 0.344, 22.974], [2.158, 2.89, 12.823], [6.77, 2.297, 14.725], [10.429, 7.347, 20.867], [3.997, 0.343, 16.953], [8.616, 3.722, 12.98], [3.37, 2.085, 16.318], [2.3, 9.516, 15.58], [4.67, 5.666, 18.848], [6.761, 8.449, 16.798], [2.209, 5.083, 18.55], [8.049, 10.354, 14.78], [3.968, 1.909, 14.739], [8.016, 1.424, 15.583], [10.45, 8.546, 14.579], [10.091, 7.29, 12.714], [0.524, 4.668, 16.906], [0.61, 0.514, 14.732], [10.176, 10.477, 16.859], [2.326, 7.111, 20.169], [6.311, 10.487, 12.842]]}, "structure_after_r2SCAN": {"cell_angstrom": [10.5, 10.5, 30.0], "elements": "Si O O Si O O Si O O O O O O O O O O O Si Si O Si O O O O Si Si O O Si O O Si Si O Si O Si Si O O O O Si Si O O O O O O O Si Si O O O Si Si Si O O Si O O O Si O O O Si O Hf Hf O Hf O O O Hf O O Hf O O O O O O Hf Hf Hf O O O O Hf O Hf Hf O O Hf Hf O O Hf O Hf Hf O Hf O Hf O Hf O O O O O Hf O O Hf O O O Hf O O O O O O O O O O O Hf O Hf O O O O Sr Mo O O Sr O O O Mo O Sr Sr Sr O O Sr", "tags": "11011001011100100110111101100100010001010000011110010010001101101000101011122212211221222112121122221112122112222112111122112212112121122122111211111111111111111111", "positions_angstrom": [[2.855, 9.313, 11.228], [3.431, 6.619, 10.061], [6.627, 9.704, 5.637], [4.471, 8.604, 15.395], [8.026, 6.044, 12.466], [6.718, 4.893, 7.831], [4.509, 2.993, 8.544], [5.891, 2.895, 9.358], [7.6, 8.615, 7.929], [5.579, 8.787, 14.265], [5.429, 6.114, 11.76], [7.008, 9.68, 10.447], [5.556, 5.339, 5.494], [1.045, 4.351, 6.154], [3.912, 9.736, 10.086], [8.348, 3.036, 8.494], [1.243, 9.675, 5.768], [7.369, 4.6, 10.5], [1.832, 4.402, 12.453], [0.204, 8.68, 6.544], [3.459, 8.079, 12.067], [9.657, 1.297, 11.245], [2.786, 0.134, 12.225], [9.3, 8.296, 10.131], [4.457, 6.346, 7.613], [0.431, 1.075, 12.323], [3.89, 6.557, 11.626], [7.862, 9.688, 6.714], [9.864, 2.401, 6.457], [1.407, 4.486, 10.841], [4.021, 10.445, 8.654], [7.293, 3.114, 6.046], [2.915, 6.08, 5.52], [0.94, 3.148, 10.065], [3.371, 5.82, 8.676], [4.822, 3.277, 6.964], [7.117, 3.914, 9.074], [10.0, 0.287, 10.0], [1.555, 5.878, 6.41], [6.993, 6.031, 11.249], [3.652, 4.265, 9.093], [3.831, 10.454, 5.533], [1.917, 5.953, 7.991], [3.85, 1.557, 8.743], [6.113, 4.17, 6.492], [1.975, 1.522, 11.978], [7.091, 7.062, 10.014], [10.944, 1.572, 18.275], [8.33, 1.414, 12.062], [1.891, 1.73, 6.386], [5.171, 9.845, 7.672], [1.958, 1.926, 10.432], [8.015, 0.734, 7.202], [0.844, 2.901, 6.891], [9.846, 2.237, 19.323], [9.223, 9.119, 6.036], [2.683, 10.059, 7.818], [0.941, 3.118, 8.504], [10.515, 9.277, 9.695], [7.655, 8.532, 9.61], [2.395, 0.167, 6.331], [3.005, 5.526, 12.52], [3.359, -0.511, 20.107], [8.362, 2.306, 7.023], [1.34, 8.97, 10.654], [4.749, 7.971, 5.614], [0.517, 7.113, 6.153], [4.431, 6.442, 5.999], [0.542, 4.708, 13.333], [0.293, 8.938, 8.151], [9.988, 2.818, 10.706], [5.069, 9.499, 6.073], [6.179, 8.504, 18.229], [7.124, 1.39, 19.847], [9.802, 6.471, 18.579], [4.6, 8.251, 22.147], [5.718, 6.503, 22.436], [7.083, -0.5, 23.908], [0.819, 8.065, 18.274], [4.599, 4.756, 22.148], [5.715, -0.498, 22.433], [10.011, 2.016, 15.048], [8.794, 8.508, 18.631], [8.381, 8.245, 23.537], [4.6, 1.254, 22.146], [8.467, 3.119, 19.283], [9.851, 4.749, 22.148], [7.127, 1.246, 21.95], [9.525, -0.504, 23.959], [8.461, 0.535, 17.171], [7.094, 4.976, 19.589], [3.132, 8.25, 23.541], [1.856, 4.677, 19.756], [4.276, 3.004, 23.96], [2.318, 6.204, 16.434], [4.761, 2.791, 16.418], [9.525, 2.994, 23.958], [5.715, 3.004, 22.434], [9.53, 6.498, 23.965], [8.378, 1.245, 23.534], [4.762, -0.611, 18.576], [2.384, 1.643, 15.518], [9.915, 6.684, 16.492], [3.13, 1.252, 23.536], [3.896, 6.236, 17.675], [1.834, 3.002, 23.91], [9.852, 8.245, 22.147], [2.156, 8.138, 19.802], [7.899, 5.793, 17.95], [10.969, 6.497, 22.439], [10.965, 2.997, 22.434], [1.881, 8.241, 21.956], [8.38, 4.746, 23.537], [0.807, -0.532, 20.08], [7.218, 8.06, 19.868], [4.282, 6.504, 23.967], [2.164, 1.129, 19.778], [5.841, 1.264, 18.375], [4.917, 7.236, 16.192], [6.207, -0.488, 20.28], [7.128, 8.244, 21.952], [7.088, 6.498, 23.91], [1.05, 7.741, 16.021], [10.981, 2.845, 20.342], [7.084, 3.0, 23.908], [3.13, 4.752, 23.54], [3.127, 2.911, 20.094], [1.877, 1.246, 21.952], [5.98, 3.073, 20.226], [10.134, -0.572, 18.283], [7.128, 4.747, 21.952], [3.347, 1.144, 18.096], [1.878, 4.746, 21.954], [10.816, 4.712, 18.446], [3.502, 8.264, 18.245], [4.276, -0.497, 23.958], [9.85, 1.245, 22.144], [8.5, 6.415, 20.214], [1.838, 6.497, 23.915], [1.834, -0.498, 23.909], [9.063, 0.796, 19.68], [4.526, 3.005, 18.571], [5.94, 6.542, 20.296], [10.966, -0.504, 22.434], [2.406, 2.872, 12.768], [7.308, 2.078, 14.873], [11.218, 6.509, 20.317], [4.714, -0.461, 16.411], [8.684, 3.599, 13.235], [4.078, 1.292, 15.803], [2.879, 8.771, 15.186], [5.419, 4.825, 18.294], [7.464, 7.645, 16.287], [2.945, 4.241, 17.987], [8.49, 10.062, 14.46], [4.703, 1.14, 14.203], [8.574, 1.017, 15.453], [10.968, 8.031, 14.153], [10.269, 6.962, 12.338], [1.178, 3.947, 16.3], [1.065, -0.14, 14.397], [10.762, 9.689, 16.441], [3.1, 6.269, 19.614], [6.496, 10.373, 12.754]]}, "run_times": ["melt and quench of 2 cells with the learned potential PET-MAD, 64 runs (164 atoms): 2,013 to 4,847 s each on 4 vCPUs (AMD EPYC, Intel Xeon).", "r²SCAN relaxation, 128 runs (164 atoms): 104 to 1,006 s each on 16 vCPUs (AMD EPYC, Intel Xeon).", "HSE06 single point, 4 runs (164 atoms): 482 to 941 s each on 16 vCPUs (AMD EPYC, Intel Xeon)."]}